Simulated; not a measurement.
{"formula": "Mo2Sb2O11", "space_group": "R-3m", "property": "Bader charges", "method": {"name": "r²SCAN+rVV10, with Bader's analysis of the density", "program": "our DFT code", "known_error": "In our tests on over 100 crystals, our DFT code's and VASP's mean charges of an element differed by 0.01 e in the median, and by about 0.3 e at most, in perchlorates, where our DFT code's match a calculation with all the electrons."}, "notes": ["Sites are numbered by element in the order of the structure's list, and are given only where an element's atoms differ by 0.05 e or more.", "A Bader charge is not an oxidation state: in a salt it's usually smaller, and in an alloy it also counts how the atoms share the space.", "Our own script averages the atoms' charges, and gives any maximum of the density on a bond between two like atoms of a non-metal or metalloid to those atoms.", "The values leave out spin–orbit coupling.", "The remaining notes are on the crystal's structure and ground state.", "The gap in r²SCAN+rVV10 is typically 20 to 30% too narrow, by our tests."], "structure": {"cell": {"a": 5.604, "c": 24.797}, "sites": [["Mo", "6c", 0, 0, 0.3858], ["Sb", "6c", 0, 0, 0.1273], ["O", "6c", 0, 0, 0.3174], ["O", "9d", 0.5, 0, 0.5], ["O", "18h", 0.1592, 0.8408, 0.0756]], "relaxed_in": "r²SCAN+rVV10", "starting_structure": "a calculated one from the Open Quantum Materials Database"}, "values": {"mean_charges_e": {"Mo": 2.79, "Sb": 3.3, "O": -1.11}, "charges_of_unlike_sites_e": {"O1": -0.86, "O2": -1.32, "O3": -1.08}, "mean_basin_volumes_Å3": {"Mo": 10.9, "Sb": 8.4, "O": 16.6}}, "ground_state": {"method": "r²SCAN+rVV10", "program": "our DFT code", "energy_above_hull_meV_per_atom": 69, "magnetic_order": "none"}, "run_times": {"this_property": ["Our DFT code, r²SCAN+rVV10 single point with Bader charges (15 atoms, 196 k-points): 24 s on 4 vCPUs (AMD EPYC)."]}}